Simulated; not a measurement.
{"formula": "BaZrO3", "space_group": "Pm-3m", "property": "the optical frequencies, with the atoms that move in each", "method": {"name": "lattice dynamics at Γ, starting from the crystal as relaxed in BLYP", "program": "our DFT code", "run_in": "BLYP", "as_run": ["Our DFT code calculated the vibrations at Γ by perturbation theory in BLYP, for the relaxed crystal."], "in_general": "The harmonic frequencies at the zone centre of the primitive cell are calculated in the ground state's own method and magnetic order, for a metal or an insulator. They leave out the longitudinal shift, anharmonicity and the rest of the zone, so they can't show that a crystal is stable. Against 15 or more crystals' measurements, r²SCAN's and HSE06's highest frequency was typically 2 or 3% off, more if soft. Our DFT code gives the force constants, or VASP the forces on displaced atoms, from which our own scripts take them. The scripts impose the crystal's symmetry and the acoustic sum rule, and find the modes."}, "notes": ["Our DFT code calculated the vibrations at Γ by perturbation theory in BLYP, for the relaxed crystal."], "values": {"lowest_optical_vibration_at_Γ_in_cm⁻¹": 85, "highest_vibration_at_Γ_without_the_longitudinal_shift_in_cm⁻¹": 456}, "structure": {"cell": {"a": 4.27}, "sites": [["Ba", "1a", 0, 0, 0], ["Zr", "1b", 0.5, 0.5, 0.5], ["O", "3c", 0, 0.5, 0.5]], "relaxed_in": "BLYP", "starting_structure": "a measured one from the Crystallography Open Database"}, "notes_on_the_results": {"notes": ["Optical vibrations at Γ in cm⁻¹, each with the element that has the largest share of its kinetic energy: 85 (×3, 49% O), 177 (×3, 58% Zr), 195 (×3, 100% O), 456 (×3, 100% O). In a polar crystal these are the transverse frequencies.", "Each element's frequency in cm⁻¹, if one of its atoms moved in every primitive cell, all in step, with the other atoms held, as a root mean square over sites and directions: Ba 76, Zr 139 and O 294. The root mean square of all the frequencies at Γ, with the three acoustic ones as zero, is 239 cm⁻¹."]}, "run_times": {"this_calculation": ["Our DFT code, BLYP DFPT Γ-point phonons with their ground state (5 atoms, 108 k-points): 8 s on 4 vCPUs (Intel Xeon)."]}}